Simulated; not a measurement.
{"formula": "Eu2TlIn3", "space_group": "P3m1", "property": "orbital make-up of the electronic states", "method": {"name": "r²SCAN, with Löwdin's projections of the states", "program": "our DFT code", "known_error": "In our tests on 61 crystals, our DFT code and VASP agreed within 0.05 eV on a centre and 1 point on a share nine times in ten, but another choice of orbitals often changes a share by 10 to 60% of itself, and typically moves a centre by 0.1 eV, or by 0.3 for an early metal's d and 0.7 for a metal's p."}, "notes": ["Our DFT code projects the states on free atoms' orbitals, made orthogonal by Löwdin's method, and our own script averages over energy, so counts and shares are approximate.", "A shell's centre is the mean energy of the middle 80% of its filled states, over all its element's atoms, and its marks are the means around their 10% and 90% points. Its count includes its share of the bonds, so a formally empty shell has one too.", "Energies are from the Fermi level, and states are counted down to −12 eV, or −17 for Eu 5d, Tl 6s, Tl 6p, In 5s and In 5p. A shell may have gaps between its marks, so its centre is a mean and needn't be a level. Weight in a distant band can pull a mark far out, and the centre too.", "Densities of states are of both spins, and are converged to about 5%, except beside narrow peaks and in dips. Those at the Fermi level are averaged over about 0.1 eV, so beside a steep edge they take in its tail.", "The rest of the states lies in shells that aren't named, such as most elements' outer s, or in no orbital, as between the atoms. Most metals' empty p shells aren't projected on, so their neighbours' counts and shares take in part of that weight.", "The d shell of Eu is wide enough to take in part of the neighbours' states, so its weight in the filled states and at the Fermi level can be too high.", "These states are calculated without spin–orbit coupling, which would split Eu 4f, In 5p and Tl 6p.", "The remaining notes are on the crystal's structure and ground state.", "r²SCAN puts Eu's filled 4f levels too high, which narrows the gap of a compound of divalent Eu or closes it, and its volume can be 5% too small.", "r²SCAN can choose the wrong magnetic order in a metal."], "caution": "The crystal's structure or ground state is in some doubt; see the notes after the results.", "structure": {"cell": {"a": 5.006, "c": 7.898}, "sites": [["Eu", "1a", 0, 0, 0], ["Eu", "1a", 0, 0, 0.4998], ["Tl", "1b", "1/3", "2/3", 0.1985], ["In", "1b", "1/3", "2/3", 0.789], ["In", "1c", "2/3", "1/3", 0.2975], ["In", "1c", "2/3", "1/3", 0.703]], "relaxed_in": "r²SCAN", "starting_structure": "a calculated one from the Open Quantum Materials Database"}, "values": {"filled_shells": {"Eu 5d": {"electrons_per_atom": 1.6, "centre_eV": -2.86, "lower_mark_eV": -7.2, "upper_mark_eV": -0.6}, "Eu 4f": {"electrons_per_atom": 6.9, "centre_eV": -0.4, "lower_mark_eV": -0.5, "upper_mark_eV": -0.3}, "Tl 6s": {"electrons_per_atom": 1.2, "centre_eV": -7.13, "lower_mark_eV": -8.6, "upper_mark_eV": -3.8}, "Tl 6p": {"electrons_per_atom": 2.0, "centre_eV": -2.46, "lower_mark_eV": -6.1, "upper_mark_eV": -0.9}, "In 5s": {"electrons_per_atom": 1.0, "centre_eV": -5.95, "lower_mark_eV": -8.2, "upper_mark_eV": -3.2}, "In 5p": {"electrons_per_atom": 2.0, "centre_eV": -2.53, "lower_mark_eV": -6.7, "upper_mark_eV": -0.9}}, "states_at_the_fermi_level_per_eV_per_atom": 0.16, "mean_states_per_eV_per_atom_in_ranges_from_the_fermi_level": {"−1.5 to 0 eV": 1.96, "−0.3 to 0 eV": 0.54, "0 to 0.3 eV": 0.17, "0 to 1.5 eV": 0.5}, "shares_at_the_fermi_level_percent": {"Eu 5d": 33, "Eu 4f": 26, "In 5p": 23, "Tl 6p": 7, "In 5s": 4, "Tl 6s": 1, "the rest": 4}, "states_at_the_fermi_level_per_eV_per_atom_of_its_element": {"Eu 5d": 0.16, "Eu 4f": 0.13, "Tl 6s": 0.014, "Tl 6p": 0.072, "In 5s": 0.014, "In 5p": 0.075}}, "ground_state": {"method": "r²SCAN", "program": "our DFT code", "energy_above_hull_meV_per_atom": 4, "magnetic_order": "ferromagnetic", "kind_of_order_is_decided_in_this_method": false}, "notes_on_the_results": {"notes": ["Within 1.5 eV of the Fermi level the density of states, per eV and atom and averaged over about 0.1 eV, is highest (10.29) at −0.40 eV. It stays above half of that from −0.53 to −0.28 eV. Within 1.5 eV of the Fermi level it is lowest (0.15) at +0.05 eV.", "The remaining notes are on the crystal's structure and ground state.", "The magnetic order is undecided, since the lowest states are too close to rank with confidence.", "Spin–orbit coupling takes the ground state's density of states at the Fermi level from 0.16 to 0.25 per eV per atom."]}, "run_times": {"this_property": ["Our DFT code, r²SCAN single point with density of states (6 atoms, 320 k-points, 2,025-point k-mesh for the density of states, spin-polarised): 1.8 min on 16 vCPUs (Intel Xeon)."]}}